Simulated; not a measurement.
{"formula": "LiClO4", "space_group": "Pnma", "property": "relaxed structure and ground state", "method": {"name": "vdW-DF3-opt2", "program": "VASP 6.6.1", "in_general": "The crystal is relaxed with density functional theory in VASP, a plane-wave PAW code, using vdW-DF3-opt2, a nonlocal van der Waals functional, with spin. DFT starts from a learned potential's guess (PET-MAD or PET-OMat) where that lies near the starting structure, and from the starting structure too where the guess goes far. A few collinear magnetic orders are tried wherever a moment survives, and the relaxation keeps the starting symmetry unless such an order lowers it. All this is at 0 K, for perfectly ordered crystals, without zero-point energy, spin–orbit coupling or a Hubbard U. VASP gives the energies, forces and stresses, and our own optimiser moves the atoms and the cell, with the stress corrected for the finite cutoff."}, "structure": {"cell": {"a": 8.667, "b": 6.741, "c": 4.815}, "sites": [["Li", "4a", 0, 0, 0], ["Cl", "4c", 0.1827, 0.25, 0.468], ["O", "4c", 0.1326, 0.25, 0.7581], ["O", "4c", 0.3529, 0.25, 0.453], ["O", "8d", 0.1271, 0.0713, 0.3316]], "relaxed_in": "vdW-DF3-opt2", "starting_structure": "a measured one from the Crystallography Open Database", "before_relaxation": {"space_group": "Pnma", "cell": {"a": 8.657, "b": 6.913, "c": 4.832}, "sites": [["Li", "4a", 0, 0, 0], ["Cl", "4c", 0.1826, 0.25, 0.4581], ["O", "4c", 0.129, 0.25, 0.7395], ["O", "4c", 0.3499, 0.25, 0.4533], ["O", "8d", 0.1291, 0.0793, 0.3211]]}}, "values": {"volume_Å3_per_atom": 11.72, "density_g_per_cm3": 2.51, "formation_energy_eV_per_atom": -0.672, "band_gap_eV": 5.81, "least_direct_gap_eV": 5.87, "magnetic_order": "none"}, "measured": ["Measured at an unlisted temperature: a = 8.657 Å, b = 6.913 Å and c = 4.832 Å (Wickleder, Zeitschrift für anorganische und allgemeine Chemie 629, 1466, 2003; COD 1536552). The relaxed volume is 2.7% smaller. In the measured cell, the relaxed fractional coordinates put every atom within 0.10 Å of its measured place."], "notes_on_the_results": {"notes": ["Relaxed LiClO₄: space group Pnma, 24 atoms in the primitive cell, 11.72 Å³ per atom, 2.51 g/cm³", "Neighbours: Li has 6 O (2 at 2.00, 2 at 2.12 and 2 at 2.35 Å) [LiO₆ octahedron, uneven bonds, angles 77 to 103°]. Cl has 4 O (2 at 1.45, 1 at 1.46 and 1 at 1.48 Å). O1 has 1 Cl at 1.46 Å and 2 Li at 2.35 Å. O2 has 1 Cl at 1.48 Å and 2 Li at 2.12 Å. O3 has 1 Cl at 1.45 Å and 1 Li at 2.00 Å. The shortest Li–Li distance is 3.37 Å.", "Formation energy: −0.672 eV per atom, from bcc Li (space group Im-3m), Cl₂ molecules and O₂ molecules.", "Magnetism: no moments survive from a start with parallel spins.", "Band gap (vdW-DF3-opt2): 5.81 eV, indirect, from the zone-boundary point k = (0, 0.5, 0) to Γ. The least direct gap is 5.87 eV, at Γ. Here k is in the reciprocal axes of the conventional cell."]}, "run_times": {"this_calculation": ["The learned potential PET-MAD, first guess at the structure, which DFT may not use (24 atoms): 15 s on 4 vCPUs (AMD EPYC).", "VASP, vdW-DF3-opt2 single point, 2 runs (24 atoms): 50 s (24 k-points, spin-polarised, light settings) and 1.7 min (72 k-points) on 32 vCPUs (Intel Xeon).", "The learned potential PET-OMat, finite-difference Hessian to precondition DFT's relaxation (24 atoms): 14 s on 4 vCPUs (AMD EPYC).", "VASP, vdW-DF3-opt2 relaxation (24 atoms, 24 k-points, 3 steps): 1.8 min on 32 vCPUs (AMD EPYC).", "VASP, vdW-DF3-opt2 single point with band energies (24 atoms, 36 k-points, bands at 85 k-points): 2.1 min on 32 vCPUs (AMD EPYC).", "Together these used 3.5 vCPU-hours."]}}